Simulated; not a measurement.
{"formula": "CaZrO3", "space_group": "Pnma", "property": "the elastic constants, and the bulk, shear and Young's moduli", "method": {"name": "small strains, starting from the crystal as relaxed in BEEF-vdW", "program": "VASP 6.6.1", "run_in": "BEEF-vdW", "as_run": ["VASP strained the relaxed crystal, in BEEF-vdW."], "in_general": "The cell is strained slightly along each independent direction, its atoms are relaxed, and the elastic constants are read from the stresses, in the ground state's own method and magnetic order. The moduli are Hill's means for a dense polycrystal at 0 K. They say how a perfect crystal gives at first, and nothing of when it yields or breaks. Our DFT code, VASP or ABINIT gives the forces and stresses, and our own scripts fit the constants to them. Outside our DFT code they also relax the atoms, and they correct VASP's stress for its cutoff."}, "notes": ["VASP strained the relaxed crystal, in BEEF-vdW."], "structure": {"cell": {"a": 5.814, "b": 8.093, "c": 5.639}, "sites": [["Ca", "4c", 0.0478, 0.25, 0.4883], ["Zr", "4a", 0, 0, 0], ["O", "4c", 0.4592, 0.25, 0.6058], ["O", "8d", 0.2003, 0.5559, 0.6979]], "relaxed_in": "BEEF-vdW", "starting_structure": "a measured one from the Crystallography Open Database"}, "values": {"bulk_modulus_in_GPa": 146, "shear_modulus_in_GPa": 87, "Young's_modulus_in_GPa": 218}, "notes_on_the_results": {"notes": ["Elastic constants in GPa (atoms relaxed under strains of about 1%, x along a and y in the plane of a and b): C₁₁ = 279, C₁₂ = 81.7, C₁₃ = 102, C₂₂ = 267, C₂₃ = 79.0, C₃₃ = 247, C₄₄ = 80.9, C₅₅ = 90.1, C₆₆ = 88.2.", "A polycrystal, by Hill's mean: bulk modulus 146 GPa, shear modulus 86.9 GPa, Young's modulus 218 GPa, Poisson's ratio 0.25."]}, "run_times": {"this_calculation": ["The learned potential PET-OMat, finite-difference Hessian to precondition DFT's relaxation, 7 runs (20 atoms): 7 to 9 s each on 4 vCPUs (Intel Xeon), summing to 57 s.", "VASP, BEEF-vdW relaxation in a fixed cell for the elastic constants, 7 runs (20 atoms, 72 k-points): from 2.3 min (2 steps) to 6.7 min (3 steps) on 32 vCPUs, summing to 29 min.", "Together these used 16 vCPU-hours."]}}